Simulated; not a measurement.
{"series": "on amorphous SiO₂ with 4.1 OH per nm²: first MCl₄ binds at O–H and loses Cl as HCl; then the grafted group loses Cl as HCl to another O–H; and in this step the grafted group loses Cl as HCl to another O–H", "what_changes": "the central atom M", "about": "These values are gathered from the members' own records, and the series may have further members that aren't given here. A pair of members is compared in the methods that have both. The methods disagree on it if two put it in opposite orders, each by more than any stated margin, and it's otherwise too close to tell if one is within that margin. Signs are counted likewise. A percentage is null where the mean size is within the margin. Agreement between methods doesn't show that they're right.", "quantities": [{"quantity": "the barrier from the lowest earlier minimum on the surface to the saddle, in eV", "methods_and_checks": [{"for": ["Hf"], "about": "Plane-wave PAW DFT on slabs in the DFT code, with no zero-point terms. A learned potential proposed the structures, r²SCAN+rVV10 converged them, and any other method is a single point on those. This sort of step missed our check against measurements. Against 4 measured apparent activation energies, of silanes with silica's OH and of water with Al–CH₃, with zero-point terms added, r²SCAN+rVV10 was off by 0.27 eV on average (31% of their mean size), and too low in 2. On the same structures the error was 0.26 eV (30%) in HSE06-D3(BJ), 0.28 eV (33%) in rev-vdW-DF2, 0.48 eV (56%) in RPBE. Of 5 differences over 0.3 eV between those cases, r²SCAN+rVV10 had the right sign in 3, and was off by 0.45 eV (55%) on average. One reference was measured in supercritical CO₂, and one is our slope through two measured rates. No barrier of a metal precursor, or on a nitride, was checked. As a rough test of energies, one molecule's ligand exchanges in r²SCAN+rVV10 released this share of a whole cycle's measured heat, which includes the film's condensation: 72% for Al₂O₃. RPBE has no dispersion term, so can put a state that dispersion binds, as it does a large adsorbed molecule, far too high. The methods' agreement is therefore also counted without it."}, {"for": ["Si", "Zr"], "about": "Plane-wave PAW DFT on slabs in the DFT code, with no zero-point terms. A learned potential proposed the structures, r²SCAN+rVV10 converged them, and any other method is a single point on those. This sort of step missed our check against measurements. Against 4 measured apparent activation energies, of silanes with silica's OH and of water with Al–CH₃, with zero-point terms added, r²SCAN+rVV10 was off by 0.27 eV on average (31% of their mean size), and too low in 2. On the same structures the error was 0.26 eV (30%) in HSE06-D3(BJ), 0.28 eV (33%) in rev-vdW-DF2, 0.48 eV (56%) in RPBE. Of 5 differences over 0.3 eV between those cases, r²SCAN+rVV10 had the right sign in 3, and was off by 0.45 eV (55%) on average. One reference was measured in supercritical CO₂, and one is our slope through two measured rates. No barrier of a metal precursor, or on a nitride, was checked. As a rough test of energies, one molecule's ligand exchanges in r²SCAN+rVV10 released this share of a whole cycle's measured heat, which includes the film's condensation: 72% for Al₂O₃. RPBE has no dispersion term, so can put a state that dispersion binds, as it does a large adsorbed molecule, far too high. The methods' agreement is therefore also counted without it. A value “on a cluster” is a hybrid's on the slab, corrected to the named method on a cluster that is cut from it, and so isn't independent of that hybrid's."}], "members": [{"member": "Hf", "note": "Its first exchange was kept to paired silanols, and so may be at another site than that exchange's own record has. It lies at whichever site of one amorphous patch its own search chose, so a difference from another member can be that of their sites.", "r²SCAN+rVV10": 0.97, "HSE06-D3(BJ)": 0.99, "rev-vdW-DF2": 0.88, "RPBE": 0.87, "ωB97M-V": 0.94}, {"member": "Si", "note": "Its own record lists a doubt. Its step draws two distant sites together, and its energies may be far lower at a closer pair. Its first exchange was kept to paired silanols, and so may be at another site than that exchange's own record has. It lies at whichever site of one amorphous patch its own search chose, so a difference from another member can be that of their sites.", "r²SCAN+rVV10": 1.96, "CCSD(T) on a cluster": 2.11, "HSE06-D3(BJ)": 2.05, "rev-vdW-DF2": 1.89, "RPBE": 2.22, "ωB97M-V": 2.03}, {"member": "Zr", "note": "Its first exchange was kept to paired silanols, and so may be at another site than that exchange's own record has. It lies at whichever site of one amorphous patch its own search chose, so a difference from another member can be that of their sites.", "r²SCAN+rVV10": 0.97, "CCSD(T) on a cluster": 0.91, "HSE06-D3(BJ)": 0.99, "rev-vdW-DF2": 0.88, "RPBE": 0.87, "ωB97M-V": 0.94}], "agreement": {"margin": 0.03, "all methods but RPBE and CCSD(T) on a cluster": {"on_each_member's_sign": {"agree": 3, "disagree": 0}, "on_each_pair's_order": {"agree": 2, "disagree": 0, "too_close_to_tell": 1}}, "all methods": {"on_each_member's_sign": {"agree": 3, "disagree": 0}, "on_each_pair's_order": {"agree": 2, "disagree": 0, "too_close_to_tell": 1}}, "HSE06-D3(BJ) against r²SCAN+rVV10": {"on_each_member's_sign": {"agree": 3, "disagree": 0}, "on_each_pair's_order": {"agree": 2, "disagree": 0, "too_close_to_tell": 1}, "mean_difference": 0.0433, "mean_absolute_difference_as_percent_of_the_mean_size": 3.3, "mean_absolute_difference_in_changes_between_members_as_percent_of_their_mean_size": 7.1}, "rev-vdW-DF2 against r²SCAN+rVV10": {"on_each_member's_sign": {"agree": 3, "disagree": 0}, "on_each_pair's_order": {"agree": 2, "disagree": 0, "too_close_to_tell": 1}, "mean_difference": -0.0833, "mean_absolute_difference_as_percent_of_the_mean_size": 6.4, "mean_absolute_difference_in_changes_between_members_as_percent_of_their_mean_size": 2.0}, "ωB97M-V against r²SCAN+rVV10": {"on_each_member's_sign": {"agree": 3, "disagree": 0}, "on_each_pair's_order": {"agree": 2, "disagree": 0, "too_close_to_tell": 1}, "mean_difference": 0.00333, "mean_absolute_difference_as_percent_of_the_mean_size": 3.3, "mean_absolute_difference_in_changes_between_members_as_percent_of_their_mean_size": 10.1}, "RPBE against r²SCAN+rVV10": {"on_each_member's_sign": {"agree": 3, "disagree": 0}, "on_each_pair's_order": {"agree": 2, "disagree": 0, "too_close_to_tell": 1}, "mean_difference": 0.02, "mean_absolute_difference_as_percent_of_the_mean_size": 11.8, "mean_absolute_difference_in_changes_between_members_as_percent_of_their_mean_size": 36.4}, "CCSD(T) on a cluster against r²SCAN+rVV10": {"on_each_member's_sign": {"agree": 2, "disagree": 0}, "on_each_pair's_order": {"agree": 1, "disagree": 0}, "mean_difference": 0.045, "mean_absolute_difference_as_percent_of_the_mean_size": 7.2, "mean_absolute_difference_in_changes_between_members_as_percent_of_their_mean_size": 21.2}}}, {"quantity": "the largest rise on the whole way from the reactants to the products, any desorption included, in eV", "methods_and_checks": [{"for": ["Hf"], "about": "Plane-wave PAW DFT on slabs in the DFT code, with no zero-point terms. A learned potential proposed the structures, r²SCAN+rVV10 converged them, and any other method is a single point on those. This sort of step missed our check against measurements. Against 4 measured apparent activation energies, of silanes with silica's OH and of water with Al–CH₃, with zero-point terms added, r²SCAN+rVV10 was off by 0.27 eV on average (31% of their mean size), and too low in 2. On the same structures the error was 0.26 eV (30%) in HSE06-D3(BJ), 0.28 eV (33%) in rev-vdW-DF2, 0.48 eV (56%) in RPBE. Of 5 differences over 0.3 eV between those cases, r²SCAN+rVV10 had the right sign in 3, and was off by 0.45 eV (55%) on average. One reference was measured in supercritical CO₂, and one is our slope through two measured rates. No barrier of a metal precursor, or on a nitride, was checked. As a rough test of energies, one molecule's ligand exchanges in r²SCAN+rVV10 released this share of a whole cycle's measured heat, which includes the film's condensation: 72% for Al₂O₃. RPBE has no dispersion term, so can put a state that dispersion binds, as it does a large adsorbed molecule, far too high. The methods' agreement is therefore also counted without it."}, {"for": ["Si", "Zr"], "about": "Plane-wave PAW DFT on slabs in the DFT code, with no zero-point terms. A learned potential proposed the structures, r²SCAN+rVV10 converged them, and any other method is a single point on those. This sort of step missed our check against measurements. Against 4 measured apparent activation energies, of silanes with silica's OH and of water with Al–CH₃, with zero-point terms added, r²SCAN+rVV10 was off by 0.27 eV on average (31% of their mean size), and too low in 2. On the same structures the error was 0.26 eV (30%) in HSE06-D3(BJ), 0.28 eV (33%) in rev-vdW-DF2, 0.48 eV (56%) in RPBE. Of 5 differences over 0.3 eV between those cases, r²SCAN+rVV10 had the right sign in 3, and was off by 0.45 eV (55%) on average. One reference was measured in supercritical CO₂, and one is our slope through two measured rates. No barrier of a metal precursor, or on a nitride, was checked. As a rough test of energies, one molecule's ligand exchanges in r²SCAN+rVV10 released this share of a whole cycle's measured heat, which includes the film's condensation: 72% for Al₂O₃. RPBE has no dispersion term, so can put a state that dispersion binds, as it does a large adsorbed molecule, far too high. The methods' agreement is therefore also counted without it. A value “on a cluster” is a hybrid's on the slab, corrected to the named method on a cluster that is cut from it, and so isn't independent of that hybrid's."}], "members": [{"member": "Hf", "note": "Its first exchange was kept to paired silanols, and so may be at another site than that exchange's own record has. It lies at whichever site of one amorphous patch its own search chose, so a difference from another member can be that of their sites.", "r²SCAN+rVV10": 1.32, "HSE06-D3(BJ)": 1.3, "rev-vdW-DF2": 1.17, "RPBE": 0.87, "ωB97M-V": 1.27}, {"member": "Si", "note": "Its own record lists a doubt. Its step draws two distant sites together, and its energies may be far lower at a closer pair. Its first exchange was kept to paired silanols, and so may be at another site than that exchange's own record has. It lies at whichever site of one amorphous patch its own search chose, so a difference from another member can be that of their sites.", "r²SCAN+rVV10": 1.96, "CCSD(T) on a cluster": 2.11, "HSE06-D3(BJ)": 2.05, "rev-vdW-DF2": 1.89, "RPBE": 2.22, "ωB97M-V": 2.03}, {"member": "Zr", "note": "Its first exchange was kept to paired silanols, and so may be at another site than that exchange's own record has. It lies at whichever site of one amorphous patch its own search chose, so a difference from another member can be that of their sites.", "r²SCAN+rVV10": 1.32, "CCSD(T) on a cluster": 1.22, "HSE06-D3(BJ)": 1.29, "rev-vdW-DF2": 1.17, "RPBE": 0.87, "ωB97M-V": 1.26}], "agreement": {"margin": 0.03, "all methods but RPBE and CCSD(T) on a cluster": {"on_each_member's_sign": {"agree": 3, "disagree": 0}, "on_each_pair's_order": {"agree": 2, "disagree": 0, "too_close_to_tell": 1}}, "all methods": {"on_each_member's_sign": {"agree": 3, "disagree": 0}, "on_each_pair's_order": {"agree": 2, "disagree": 0, "too_close_to_tell": 1}}, "HSE06-D3(BJ) against r²SCAN+rVV10": {"on_each_member's_sign": {"agree": 3, "disagree": 0}, "on_each_pair's_order": {"agree": 2, "disagree": 0, "too_close_to_tell": 1}, "mean_difference": 0.0133, "mean_absolute_difference_as_percent_of_the_mean_size": 3.0, "mean_absolute_difference_in_changes_between_members_as_percent_of_their_mean_size": 18.7}, "rev-vdW-DF2 against r²SCAN+rVV10": {"on_each_member's_sign": {"agree": 3, "disagree": 0}, "on_each_pair's_order": {"agree": 2, "disagree": 0, "too_close_to_tell": 1}, "mean_difference": -0.123, "mean_absolute_difference_as_percent_of_the_mean_size": 8.0, "mean_absolute_difference_in_changes_between_members_as_percent_of_their_mean_size": 12.5}, "ωB97M-V against r²SCAN+rVV10": {"on_each_member's_sign": {"agree": 3, "disagree": 0}, "on_each_pair's_order": {"agree": 2, "disagree": 0, "too_close_to_tell": 1}, "mean_difference": -0.0133, "mean_absolute_difference_as_percent_of_the_mean_size": 3.9, "mean_absolute_difference_in_changes_between_members_as_percent_of_their_mean_size": 20.3}, "RPBE against r²SCAN+rVV10": {"on_each_member's_sign": {"agree": 3, "disagree": 0}, "on_each_pair's_order": {"agree": 2, "disagree": 0, "too_close_to_tell": 1}, "mean_difference": -0.213, "mean_absolute_difference_as_percent_of_the_mean_size": 25.2, "mean_absolute_difference_in_changes_between_members_as_percent_of_their_mean_size": 110.9}, "CCSD(T) on a cluster against r²SCAN+rVV10": {"on_each_member's_sign": {"agree": 2, "disagree": 0}, "on_each_pair's_order": {"agree": 1, "disagree": 0}, "mean_difference": 0.025, "mean_absolute_difference_as_percent_of_the_mean_size": 7.6, "mean_absolute_difference_in_changes_between_members_as_percent_of_their_mean_size": 39.1}}}, {"quantity": "the reaction energy, in eV", "methods_and_checks": [{"for": ["Hf"], "about": "Plane-wave PAW DFT on slabs in the DFT code, with no zero-point terms. A learned potential proposed the structures, r²SCAN+rVV10 converged them, and any other method is a single point on those. This sort of step missed our check against measurements. Against 4 measured apparent activation energies, of silanes with silica's OH and of water with Al–CH₃, with zero-point terms added, r²SCAN+rVV10 was off by 0.27 eV on average (31% of their mean size), and too low in 2. On the same structures the error was 0.26 eV (30%) in HSE06-D3(BJ), 0.28 eV (33%) in rev-vdW-DF2, 0.48 eV (56%) in RPBE. Of 5 differences over 0.3 eV between those cases, r²SCAN+rVV10 had the right sign in 3, and was off by 0.45 eV (55%) on average. One reference was measured in supercritical CO₂, and one is our slope through two measured rates. No barrier of a metal precursor, or on a nitride, was checked. As a rough test of energies, one molecule's ligand exchanges in r²SCAN+rVV10 released this share of a whole cycle's measured heat, which includes the film's condensation: 72% for Al₂O₃. RPBE has no dispersion term, so can put a state that dispersion binds, as it does a large adsorbed molecule, far too high. The methods' agreement is therefore also counted without it."}, {"for": ["Si", "Zr"], "about": "Plane-wave PAW DFT on slabs in the DFT code, with no zero-point terms. A learned potential proposed the structures, r²SCAN+rVV10 converged them, and any other method is a single point on those. This sort of step missed our check against measurements. Against 4 measured apparent activation energies, of silanes with silica's OH and of water with Al–CH₃, with zero-point terms added, r²SCAN+rVV10 was off by 0.27 eV on average (31% of their mean size), and too low in 2. On the same structures the error was 0.26 eV (30%) in HSE06-D3(BJ), 0.28 eV (33%) in rev-vdW-DF2, 0.48 eV (56%) in RPBE. Of 5 differences over 0.3 eV between those cases, r²SCAN+rVV10 had the right sign in 3, and was off by 0.45 eV (55%) on average. One reference was measured in supercritical CO₂, and one is our slope through two measured rates. No barrier of a metal precursor, or on a nitride, was checked. As a rough test of energies, one molecule's ligand exchanges in r²SCAN+rVV10 released this share of a whole cycle's measured heat, which includes the film's condensation: 72% for Al₂O₃. RPBE has no dispersion term, so can put a state that dispersion binds, as it does a large adsorbed molecule, far too high. The methods' agreement is therefore also counted without it. A value “on a cluster” is a hybrid's on the slab, corrected to the named method on a cluster that is cut from it, and so isn't independent of that hybrid's."}], "members": [{"member": "Hf", "note": "Its first exchange was kept to paired silanols, and so may be at another site than that exchange's own record has. It lies at whichever site of one amorphous patch its own search chose, so a difference from another member can be that of their sites.", "r²SCAN+rVV10": 1.32, "HSE06-D3(BJ)": 1.3, "rev-vdW-DF2": 1.17, "RPBE": 0.86, "ωB97M-V": 1.27}, {"member": "Si", "note": "Its own record lists a doubt. Its step draws two distant sites together, and its energies may be far lower at a closer pair. Its first exchange was kept to paired silanols, and so may be at another site than that exchange's own record has. It lies at whichever site of one amorphous patch its own search chose, so a difference from another member can be that of their sites.", "r²SCAN+rVV10": 1.07, "CCSD(T) on a cluster": 0.97, "HSE06-D3(BJ)": 1.15, "rev-vdW-DF2": 1.01, "RPBE": 0.97, "ωB97M-V": 1.0}, {"member": "Zr", "note": "Its first exchange was kept to paired silanols, and so may be at another site than that exchange's own record has. It lies at whichever site of one amorphous patch its own search chose, so a difference from another member can be that of their sites.", "r²SCAN+rVV10": 1.32, "CCSD(T) on a cluster": 1.22, "HSE06-D3(BJ)": 1.29, "rev-vdW-DF2": 1.17, "RPBE": 0.87, "ωB97M-V": 1.26}], "agreement": {"margin": 0.03, "all methods but RPBE and CCSD(T) on a cluster": {"on_each_member's_sign": {"agree": 3, "disagree": 0}, "on_each_pair's_order": {"agree": 2, "disagree": 0, "too_close_to_tell": 1}}, "all methods": {"on_each_member's_sign": {"agree": 3, "disagree": 0}, "on_each_pair's_order": {"agree": 0, "disagree": 2, "too_close_to_tell": 1}}, "HSE06-D3(BJ) against r²SCAN+rVV10": {"on_each_member's_sign": {"agree": 3, "disagree": 0}, "on_each_pair's_order": {"agree": 2, "disagree": 0, "too_close_to_tell": 1}, "mean_difference": 0.01, "mean_absolute_difference_as_percent_of_the_mean_size": 3.5, "mean_absolute_difference_in_changes_between_members_as_percent_of_their_mean_size": 44.0}, "rev-vdW-DF2 against r²SCAN+rVV10": {"on_each_member's_sign": {"agree": 3, "disagree": 0}, "on_each_pair's_order": {"agree": 2, "disagree": 0, "too_close_to_tell": 1}, "mean_difference": -0.12, "mean_absolute_difference_as_percent_of_the_mean_size": 9.7, "mean_absolute_difference_in_changes_between_members_as_percent_of_their_mean_size": 36.0}, "ωB97M-V against r²SCAN+rVV10": {"on_each_member's_sign": {"agree": 3, "disagree": 0}, "on_each_pair's_order": {"agree": 2, "disagree": 0, "too_close_to_tell": 1}, "mean_difference": -0.06, "mean_absolute_difference_as_percent_of_the_mean_size": 4.9, "mean_absolute_difference_in_changes_between_members_as_percent_of_their_mean_size": 8.0}, "RPBE against r²SCAN+rVV10": {"on_each_member's_sign": {"agree": 3, "disagree": 0}, "on_each_pair's_order": {"agree": 0, "disagree": 2, "too_close_to_tell": 1}, "mean_difference": -0.337, "mean_absolute_difference_as_percent_of_the_mean_size": 27.2, "mean_absolute_difference_in_changes_between_members_as_percent_of_their_mean_size": 144.0}, "CCSD(T) on a cluster against r²SCAN+rVV10": {"on_each_member's_sign": {"agree": 2, "disagree": 0}, "on_each_pair's_order": {"agree": 1, "disagree": 0}, "mean_difference": -0.1, "mean_absolute_difference_as_percent_of_the_mean_size": 8.4, "mean_absolute_difference_in_changes_between_members_as_percent_of_their_mean_size": 0.0}}}]}